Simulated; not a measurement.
{"formula": "Ca3CuGe2", "space_group": "Pnma", "property": "Bader charges", "method": {"name": "r²SCAN, with Bader's analysis of the density", "program": "our DFT code", "known_error": "In our tests on over 100 crystals, our DFT code's and VASP's mean charges of an element differed by 0.01 e in the median, and by about 0.3 e at most, in perchlorates, where our DFT code's match a calculation with all the electrons."}, "notes": ["Sites are numbered by element in the order of the structure's list, and are given only where an element's atoms differ by 0.05 e or more.", "A Bader charge is not an oxidation state: in a salt it's usually smaller, and in an alloy it also counts how the atoms share the space.", "Our own script averages the atoms' charges, and gives any maximum of the density on a bond between two like atoms of a non-metal or metalloid to those atoms.", "Electrons between the atoms, as in an electride, count as an atom's unless the density has a maximum there."], "structure": {"cell": {"a": 11.813, "b": 4.179, "c": 11.997}, "sites": [["Ca", "4c", 0.0562, 0.25, 0.1239], ["Ca", "4c", 0.2075, 0.25, 0.8032], ["Ca", "4c", 0.3829, 0.25, 0.0558], ["Cu", "4c", 0.1297, 0.25, 0.3703], ["Ge", "4c", 0.3019, 0.25, 0.4864], ["Ge", "4c", 0.4696, 0.25, 0.8142]], "relaxed_in": "r²SCAN", "starting_structure": "a calculated one from the Alexandria database"}, "values": {"mean_charges_e": {"Ca": 1.36, "Cu": -0.6, "Ge": -1.74}, "charges_of_unlike_sites_e": {"Ge1": -1.85, "Ge2": -1.63}, "mean_basin_volumes_Å3": {"Ca": 15.8, "Cu": 21.1, "Ge": 39.8}}, "ground_state": {"method": "r²SCAN", "program": "our DFT code", "energy_above_hull_meV_per_atom": 35, "magnetic_order": "none"}, "run_times": {"this_property": ["Our DFT code, r²SCAN single point with Bader charges (24 atoms, 144 k-points): 28 s on 16 vCPUs (AMD EPYC)."]}}